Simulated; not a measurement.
{"material": "amorphous SiO₂ on 3C-SiC", "family": "amorphous insulators on silicon, germanium and other cubic channels", "design": {"channel": "3C-SiC", "host": "Si", "guest": null, "share": 0.5, "nitrogen": 0}, "what": "one periodic stack of amorphous SiO₂ and 3C-SiC(001), with two interfaces", "formula": "C60O82Si101", "method": "A stack is periodic, with two abrupt interfaces on 3C-SiC(001), and has no native oxide, interlayer, hydrogen or fixed charge. Both of the channel's faces end in Si. The insulator has just enough extra anions to take the electrons of the faces' cut bonds. The insulator was melted and quenched between the faces by the learned potential PET-MAD, with every mass set to 25 u, under restraints that keep the channel whole, its back bonds free of anions, the anions apart and the film unpolarised. Then r²SCAN relaxed it for up to about eight steps at one k-point, with the channel's inner planes held, and lined up the two sides by the potentials at their atoms. The insulator's edges are medians over 6 cells of the glass alone, which PET-MAD quenched and r²SCAN relaxed. They are from PBE0 with 1/ε∞ of exact exchange, in one snapshot of PET-MAD's zero-point and 300 K vibrations. The channel's edges are HSE06's at r²SCAN's lattice, with the valence edge raised as spin–orbit coupling raises r²SCAN's. The code is our DFT code, but for the channel's lattice and spin–orbit shift and the glass's ε∞, which are VASP's.", "check_against_measurements": {"summary": "This method failed its check, against internal photoemission from one group on 12 channels and photoemission from seven groups on silicon. Between channels, a change in the insulator's conduction edge over the channel's valence edge was 0.68 eV off (root mean square), where 0.5 was allowed and predicting no change gives 0.70. A change of insulator was 0.69 eV off for electrons, against 0.64, and 0.87 for holes, against 0.92. Without silica, both were about twice as far off as predicting no change. Against internal photoemission, the conduction edges of insulators other than silica lay 0.5 eV too low on silicon, on average, and 0.5 eV too high on germanium. Barriers for holes were 0.7 eV too high on average, and Al₂O₃'s and HfO₂'s on silicon 0.9 to 2.3 eV too high. Nine of the alloy channels weren't compared, SiGe among them. The channel's gap, which the barrier for electrons subtracts, is unchecked, as are the density, the permittivity and the bonds.", "properties": {}}, "caveats": ["The potential feels no long-range field, and it sets where the ions near the interface end up, and so the interface's dipole. Melting eight pairs again in r²SCAN moved their mean barriers by up to 0.7 eV, and the standard errors leave that out.", "A stack has a gap if r²SCAN gives it over 0.3 eV at its one k-point. The others are averaged in, and the mean is unsound if they are the majority.", "By our own rule, a cell is partly crystallised if its cations' strongest Bragg peak is over half a perfect crystal's. Glassy ones have 0.15 to 0.4 of it, and some lie between.", "The hybrid's gaps of these glasses can miss those of real films by about 2 eV either way. Silica's is 9.9 eV against a measured 8.9 (Afanas'ev and Stesmans, 2000)."], "against_photoemission": "In this design's mean, the insulator's conduction edge over the channel's valence edge is 0.31 eV below one group's measured value, and the barrier for holes is 1.24 eV above what follows from that group's gap of the insulator.", "this_stack": {"electron_barrier_ev": 3.742, "hole_barrier_ev": 3.867, "r2scan_gap_at_one_k_point_ev": 2.698}, "mean_of_all_stacks": {"electron_barrier_ev": 3.473, "hole_barrier_ev": 4.136, "percent_with_a_gap": 100.0}, "partly_crystallised": false, "strongest_bragg_peak_of_the_cations": 0.209, "mean_atom_of_the_channel_faces": {"bonds_to_insulator_anions": 2.0, "bonds_to_insulator_cations": 0.0, "bonds_along_the_face": 0.0, "share_with_under_four_bonds": 0.0}, "largest_force_left_ev_angstrom": 0.067, "quench_ps": 13.8, "structure_from_learned_potential": {"lattice_angstrom": [[8.708, 4.354, 0.0], [-4.354, 8.708, 0.0], [0.0, 0.0, 31.607]], "sites_fractional": [["Si", 0.9854, 0.9982, 0.4102], ["Si", 0.2733, 0.0807, 0.4168], ["Si", 0.1989, 0.3995, 0.412], ["Si", 0.4842, 0.4973, 0.4106], ["Si", 0.412, 0.8041, 0.4103], ["Si", 0.6958, 0.9032, 0.4109], ["Si", 0.6214, 0.2235, 0.4176], ["Si", 0.9106, 0.3064, 0.4115], ["Si", 0.7616, 0.6055, 0.4154], ["Si", 0.1324, 0.7033, 0.4146], ["C", 0.2517, 0.2431, 0.3816], ["C", 0.3471, 0.9514, 0.3786], ["C", 0.4488, 0.6506, 0.3769], ["C", 0.55, 0.3507, 0.3787], ["C", 0.6443, 0.0605, 0.3815], ["C", 0.7426, 0.7517, 0.3773], ["C", 0.8488, 0.4608, 0.3816], ["C", 0.9483, 0.1528, 0.3772], ["C", 0.0488, 0.8439, 0.3803], ["C", 0.1535, 0.5514, 0.3785], ["Si", 0.101, 0.199, 0.3443], ["Si", 0.1983, 0.8987, 0.3442], ["Si", 0.3, 0.6002, 0.3432], ["Si", 0.4004, 0.2956, 0.3453], ["Si", 0.4976, 0.0053, 0.3453], ["Si", 0.5977, 0.6998, 0.3429], ["Si", 0.7002, 0.4024, 0.3446], ["Si", 0.7967, 0.1025, 0.3444], ["Si", 0.8987, 0.796, 0.3448], ["Si", 0.9993, 0.5051, 0.3454], ["C", 0.15, 0.05, 0.31], ["C", 0.45, 0.15, 0.31], ["C", 0.35, 0.45, 0.31], ["C", 0.65, 0.55, 0.31], ["C", 0.55, 0.85, 0.31], ["C", 0.85, 0.95, 0.31], ["C", 0.75, 0.25, 0.31], ["C", 0.05, 0.35, 0.31], ["C", 0.95, 0.65, 0.31], ["C", 0.25, 0.75, 0.31], ["Si", 0.0, 0.0, 0.2755], ["Si", 0.3, 0.1, 0.2755], ["Si", 0.2, 0.4, 0.2755], ["Si", 0.5, 0.5, 0.2755], ["Si", 0.4, 0.8, 0.2755], ["Si", 0.7, 0.9, 0.2755], ["Si", 0.6, 0.2, 0.2755], ["Si", 0.9, 0.3, 0.2755], ["Si", 0.8, 0.6, 0.2755], ["Si", 0.1, 0.7, 0.2755], ["C", 0.25, 0.25, 0.2411], ["C", 0.35, 0.95, 0.2411], ["C", 0.45, 0.65, 0.2411], ["C", 0.55, 0.35, 0.2411], ["C", 0.65, 0.05, 0.2411], ["C", 0.75, 0.75, 0.2411], ["C", 0.85, 0.45, 0.2411], ["C", 0.95, 0.15, 0.2411], ["C", 0.05, 0.85, 0.2411], ["C", 0.15, 0.55, 0.2411], ["Si", 0.1, 0.2, 0.2066], ["Si", 0.2, 0.9, 0.2066], ["Si", 0.3, 0.6, 0.2066], ["Si", 0.4, 0.3, 0.2066], ["Si", 0.5, 1.0, 0.2066], ["Si", 0.6, 0.7, 0.2066], ["Si", 0.7, 0.4, 0.2066], ["Si", 0.8, 0.1, 0.2066], ["Si", 0.9, 0.8, 0.2066], ["Si", 1.0, 0.5, 0.2066], ["C", 0.15, 0.05, 0.1722], ["C", 0.45, 0.15, 0.1722], ["C", 0.35, 0.45, 0.1722], ["C", 0.65, 0.55, 0.1722], ["C", 0.55, 0.85, 0.1722], ["C", 0.85, 0.95, 0.1722], ["C", 0.75, 0.25, 0.1722], ["C", 0.05, 0.35, 0.1722], ["C", 0.95, 0.65, 0.1722], ["C", 0.25, 0.75, 0.1722], ["Si", 0.0, 0.0, 0.1378], ["Si", 0.3, 0.1, 0.1378], ["Si", 0.2, 0.4, 0.1378], ["Si", 0.5, 0.5, 0.1378], ["Si", 0.4, 0.8, 0.1378], ["Si", 0.7, 0.9, 0.1378], ["Si", 0.6, 0.2, 0.1378], ["Si", 0.9, 0.3, 0.1378], ["Si", 0.8, 0.6, 0.1378], ["Si", 0.1, 0.7, 0.1378], ["C", 0.25, 0.25, 0.1033], ["C", 0.35, 0.95, 0.1033], ["C", 0.45, 0.65, 0.1033], ["C", 0.55, 0.35, 0.1033], ["C", 0.65, 0.05, 0.1033], ["C", 0.75, 0.75, 0.1033], ["C", 0.85, 0.45, 0.1033], ["C", 0.95, 0.15, 0.1033], ["C", 0.05, 0.85, 0.1033], ["C", 0.15, 0.55, 0.1033], ["Si", 0.1015, 0.2066, 0.0679], ["Si", 0.1998, 0.9046, 0.0693], ["Si", 0.2999, 0.6008, 0.0675], ["Si", 0.3985, 0.3006, 0.0688], ["Si", 0.5009, 0.9932, 0.0694], ["Si", 0.5981, 0.6959, 0.0681], ["Si", 0.7023, 0.3965, 0.0699], ["Si", 0.8017, 0.0982, 0.0699], ["Si", 0.8981, 0.802, 0.0698], ["Si", 0.0003, 0.503, 0.0684], ["C", 0.1532, 0.0593, 0.0335], ["C", 0.4579, 0.1477, 0.0382], ["C", 0.3471, 0.4489, 0.0297], ["C", 0.6523, 0.5438, 0.0354], ["C", 0.544, 0.8394, 0.0315], ["C", 0.8497, 0.9507, 0.0349], ["C", 0.7561, 0.2465, 0.036], ["C", 0.0541, 0.3565, 0.0313], ["C", 0.9451, 0.655, 0.0357], ["C", 0.2453, 0.7548, 0.0349], ["Si", 0.9982, 0.0093, 0.0014], ["Si", 0.3166, 0.1001, 0.0032], ["Si", 0.1839, 0.4332, 0.9915], ["Si", 0.5159, 0.4711, 0.0015], ["Si", 0.377, 0.8086, 0.9954], ["Si", 0.7004, 0.8931, 0.0014], ["Si", 0.6094, 0.185, 0.0038], ["Si", 0.8996, 0.3027, 0.0011], ["Si", 0.7996, 0.5986, 0.0013], ["Si", 0.0889, 0.7199, 0.0027], ["O", 0.0408, 0.2671, 0.8182], ["O", 0.1909, 0.3774, 0.9412], ["O", 0.7741, 0.2594, 0.4379], ["O", 0.9909, 0.8725, 0.4967], ["Si", 0.426, 0.0619, 0.8673], ["O", 0.1842, 0.2677, 0.5991], ["O", 0.4365, 0.6546, 0.8838], ["O", 0.9801, 0.5804, 0.7285], ["Si", 0.5693, 0.6273, 0.7927], ["Si", 0.9986, 0.6927, 0.5706], ["Si", 0.3196, 0.2891, 0.9214], ["O", 0.5154, 0.5392, 0.6805], ["O", 0.6623, 0.7944, 0.6939], ["Si", 0.4515, 0.9245, 0.7776], ["Si", 0.2838, 0.6574, 0.5877], ["O", 0.5997, 0.9591, 0.7559], ["O", 0.0339, 0.0005, 0.7912], ["O", 0.5542, 0.8507, 0.4358], ["O", 0.1742, 0.7269, 0.8763], ["O", 0.7564, 0.3631, 0.8566], ["O", 0.1033, 0.0785, 0.5434], ["O", 0.3826, 0.9186, 0.8903], ["O", 0.949, 0.1549, 0.9765], ["O", 0.776, 0.5574, 0.6736], ["Si", 0.9797, 0.9694, 0.5391], ["O", 0.8084, 0.0397, 0.7134], ["O", 0.5271, 0.248, 0.46], ["O", 0.6664, 0.6498, 0.6048], ["O", 0.929, 0.5833, 0.8664], ["O", 0.1648, 0.4922, 0.8347], ["O", 0.8447, 0.8072, 0.753], ["O", 0.4912, 0.862, 0.6284], ["Si", 0.7365, 0.2497, 0.6296], ["O", 0.0544, 0.3515, 0.4365], ["O", 0.3107, 0.1734, 0.8845], ["O", 0.5791, 0.1358, 0.8749], ["O", 0.1526, 0.4035, 0.7533], ["O", 0.5004, 0.576, 0.9626], ["O", 0.8394, 0.9566, 0.434], ["Si", 0.6482, 0.6273, 0.6985], ["O", 0.2414, 0.7793, 0.62], ["O", 0.6263, 0.2862, 0.6667], ["Si", 0.5624, 0.7707, 0.5911], ["Si", 0.0772, 0.631, 0.8449], ["O", 0.9823, 0.8578, 0.5776], ["O", 0.0453, 0.8637, 0.9771], ["O", 0.0573, 0.6463, 0.4566], ["O", 0.3376, 0.2105, 0.5293], ["O", 0.1204, 0.0461, 0.4367], ["O", 0.9283, 0.2999, 0.7212], ["O", 0.6935, 0.6218, 0.8269], ["Si", 0.9645, 0.1237, 0.8113], ["O", 0.4698, 0.3334, 0.7336], ["O", 0.1022, 0.8176, 0.7231], ["Si", 0.5138, 0.5415, 0.9123], ["O", 0.9083, 0.6427, 0.5302], ["O", 0.2811, 0.9702, 0.6734], ["O", 0.3616, 0.3178, 0.6598], ["Si", 0.4953, 0.3712, 0.6847], ["O", 0.4727, 0.7636, 0.792], ["Si", 0.2293, 0.3782, 0.6354], ["Si", 0.4608, 0.3432, 0.784], ["O", 0.8108, 0.1225, 0.8293], ["O", 0.109, 0.4156, 0.6697], ["O", 0.7522, 0.7467, 0.9772], ["O", 0.8769, 0.1829, 0.6493], ["O", 0.3413, 0.4529, 0.4363], ["O", 0.5715, 0.328, 0.979], ["Si", 0.1695, 0.3634, 0.8024], ["O", 0.8364, 0.0527, 0.5377], ["O", 0.2866, 0.5127, 0.6115], ["O", 0.3196, 0.7439, 0.9502], ["O", 0.3174, 0.0309, 0.5923], ["O", 0.1541, 0.6537, 0.5558], ["O", 0.5902, 0.2572, 0.8014], ["Si", 0.7302, 0.901, 0.7289], ["O", 0.7723, 0.3949, 0.6062], ["O", 0.5684, 0.0777, 0.52], ["O", 0.341, 0.206, 0.9652], ["O", 0.8491, 0.4507, 0.9775], ["Si", 0.9414, 0.7167, 0.4859], ["O", 0.3604, 0.061, 0.4604], ["Si", 0.0385, 0.4288, 0.7167], ["O", 0.6476, 0.5981, 0.7485], ["Si", 0.9256, 0.1479, 0.6977], ["O", 0.3571, 0.963, 0.9791], ["O", 0.6692, 0.1425, 0.596], ["O", 0.9395, 0.6101, 0.6106], ["Si", 0.994, 0.731, 0.7519], ["O", 0.2759, 0.7586, 0.4367], ["Si", 0.6811, 0.04, 0.5556], ["Si", 0.6806, 0.2214, 0.8424], ["O", 0.6536, 0.0421, 0.9778], ["O", 0.8083, 0.6909, 0.4572], ["Si", 0.7705, 0.5299, 0.8625], ["O", 0.6774, 0.5503, 0.9048], ["O", 0.0456, 0.7061, 0.8003], ["O", 0.6537, 0.8784, 0.5645], ["O", 0.3169, 0.2871, 0.8035], ["Si", 0.7884, 0.552, 0.6226], ["Si", 0.3215, 0.7658, 0.8989], ["Si", 0.2351, 0.1489, 0.5663], ["O", 0.6207, 0.5418, 0.4369], ["Si", 0.1885, 0.9583, 0.716], ["O", 0.314, 0.9565, 0.7505], ["Si", 0.4468, 0.1515, 0.4945], ["Si", 0.3325, 0.9152, 0.6291], ["O", 0.4673, 0.4997, 0.8009], ["O", 0.0777, 0.0833, 0.7062], ["O", 0.4283, 0.0222, 0.8182], ["O", 0.1253, 0.5828, 0.9764], ["O", 0.432, 0.6967, 0.5668], ["O", 0.4385, 0.3939, 0.9053]]}, "structure_after_r2scan": {"lattice_angstrom": [[8.708, 4.354, 0.0], [-4.354, 8.708, 0.0], [0.0, 0.0, 31.607]], "sites_fractional": [["Si", 0.9864, 0.9973, 0.4101], ["Si", 0.2741, 0.0803, 0.4165], ["Si", 0.1999, 0.399, 0.4116], ["Si", 0.4853, 0.4968, 0.4103], ["Si", 0.4123, 0.8039, 0.41], ["Si", 0.6967, 0.9025, 0.4107], ["Si", 0.6229, 0.2219, 0.4174], ["Si", 0.9115, 0.3058, 0.4111], ["Si", 0.7634, 0.6033, 0.415], ["Si", 0.1332, 0.7021, 0.4142], ["C", 0.2521, 0.2424, 0.3815], ["C", 0.3479, 0.9515, 0.3785], ["C", 0.4494, 0.6502, 0.3769], ["C", 0.5502, 0.3494, 0.3788], ["C", 0.6453, 0.06, 0.3814], ["C", 0.7438, 0.7508, 0.3775], ["C", 0.8495, 0.4602, 0.3812], ["C", 0.9489, 0.152, 0.3772], ["C", 0.0492, 0.843, 0.3803], ["C", 0.1542, 0.5508, 0.3783], ["Si", 0.1013, 0.1986, 0.3444], ["Si", 0.1988, 0.8986, 0.3443], ["Si", 0.3006, 0.6003, 0.3433], ["Si", 0.4007, 0.2955, 0.3454], ["Si", 0.4982, 0.005, 0.3453], ["Si", 0.5983, 0.6996, 0.343], ["Si", 0.7004, 0.4021, 0.3447], ["Si", 0.7974, 0.1024, 0.3445], ["Si", 0.899, 0.7959, 0.3449], ["Si", 0.9999, 0.5047, 0.3453], ["C", 0.15, 0.05, 0.31], ["C", 0.45, 0.15, 0.31], ["C", 0.35, 0.45, 0.31], ["C", 0.65, 0.55, 0.31], ["C", 0.55, 0.85, 0.31], ["C", 0.85, 0.95, 0.31], ["C", 0.75, 0.25, 0.31], ["C", 0.05, 0.35, 0.31], ["C", 0.95, 0.65, 0.31], ["C", 0.25, 0.75, 0.31], ["Si", 0.0, 0.0, 0.2755], ["Si", 0.3, 0.1, 0.2755], ["Si", 0.2, 0.4, 0.2755], ["Si", 0.5, 0.5, 0.2755], ["Si", 0.4, 0.8, 0.2755], ["Si", 0.7, 0.9, 0.2755], ["Si", 0.6, 0.2, 0.2755], ["Si", 0.9, 0.3, 0.2755], ["Si", 0.8, 0.6, 0.2755], ["Si", 0.1, 0.7, 0.2755], ["C", 0.25, 0.25, 0.2411], ["C", 0.35, 0.95, 0.2411], ["C", 0.45, 0.65, 0.2411], ["C", 0.55, 0.35, 0.2411], ["C", 0.65, 0.05, 0.2411], ["C", 0.75, 0.75, 0.2411], ["C", 0.85, 0.45, 0.2411], ["C", 0.95, 0.15, 0.2411], ["C", 0.05, 0.85, 0.2411], ["C", 0.15, 0.55, 0.2411], ["Si", 0.1, 0.2, 0.2066], ["Si", 0.2, 0.9, 0.2066], ["Si", 0.3, 0.6, 0.2066], ["Si", 0.4, 0.3, 0.2066], ["Si", 0.5, 1.0, 0.2066], ["Si", 0.6, 0.7, 0.2066], ["Si", 0.7, 0.4, 0.2066], ["Si", 0.8, 0.1, 0.2066], ["Si", 0.9, 0.8, 0.2066], ["Si", 1.0, 0.5, 0.2066], ["C", 0.15, 0.05, 0.1722], ["C", 0.45, 0.15, 0.1722], ["C", 0.35, 0.45, 0.1722], ["C", 0.65, 0.55, 0.1722], ["C", 0.55, 0.85, 0.1722], ["C", 0.85, 0.95, 0.1722], ["C", 0.75, 0.25, 0.1722], ["C", 0.05, 0.35, 0.1722], ["C", 0.95, 0.65, 0.1722], ["C", 0.25, 0.75, 0.1722], ["Si", 0.0, 0.0, 0.1378], ["Si", 0.3, 0.1, 0.1378], ["Si", 0.2, 0.4, 0.1378], ["Si", 0.5, 0.5, 0.1378], ["Si", 0.4, 0.8, 0.1378], ["Si", 0.7, 0.9, 0.1378], ["Si", 0.6, 0.2, 0.1378], ["Si", 0.9, 0.3, 0.1378], ["Si", 0.8, 0.6, 0.1378], ["Si", 0.1, 0.7, 0.1378], ["C", 0.25, 0.25, 0.1033], ["C", 0.35, 0.95, 0.1033], ["C", 0.45, 0.65, 0.1033], ["C", 0.55, 0.35, 0.1033], ["C", 0.65, 0.05, 0.1033], ["C", 0.75, 0.75, 0.1033], ["C", 0.85, 0.45, 0.1033], ["C", 0.95, 0.15, 0.1033], ["C", 0.05, 0.85, 0.1033], ["C", 0.15, 0.55, 0.1033], ["Si", 0.1015, 0.2058, 0.0679], ["Si", 0.2003, 0.9036, 0.0692], ["Si", 0.2998, 0.5999, 0.0675], ["Si", 0.3988, 0.2997, 0.0686], ["Si", 0.5005, 0.9929, 0.0693], ["Si", 0.5985, 0.6954, 0.0682], ["Si", 0.7025, 0.3962, 0.0698], ["Si", 0.8018, 0.0979, 0.0698], ["Si", 0.8982, 0.8013, 0.0697], ["Si", 0.0008, 0.5023, 0.0681], ["C", 0.153, 0.0579, 0.0336], ["C", 0.4568, 0.1463, 0.0381], ["C", 0.3477, 0.4486, 0.0295], ["C", 0.6523, 0.5434, 0.0355], ["C", 0.5439, 0.8385, 0.0317], ["C", 0.8497, 0.95, 0.035], ["C", 0.7557, 0.2458, 0.036], ["C", 0.0549, 0.3554, 0.0312], ["C", 0.9452, 0.6543, 0.0356], ["C", 0.2455, 0.7533, 0.035], ["Si", 0.9984, 0.0081, 0.0016], ["Si", 0.3158, 0.0969, 0.0033], ["Si", 0.1864, 0.4319, 0.9915], ["Si", 0.5165, 0.4704, 0.0017], ["Si", 0.3781, 0.806, 0.9961], ["Si", 0.7003, 0.8921, 0.0016], ["Si", 0.6088, 0.1834, 0.0042], ["Si", 0.8998, 0.3015, 0.0012], ["Si", 0.7995, 0.5979, 0.0015], ["Si", 0.0894, 0.7184, 0.0027], ["O", 0.0532, 0.2481, 0.82], ["O", 0.1988, 0.3784, 0.9407], ["O", 0.7756, 0.259, 0.4374], ["O", 0.9933, 0.8636, 0.4973], ["Si", 0.4314, 0.0524, 0.8676], ["O", 0.1912, 0.2521, 0.6005], ["O", 0.4431, 0.6473, 0.8836], ["O", 0.9868, 0.562, 0.7297], ["Si", 0.5798, 0.6117, 0.7934], ["Si", 0.0057, 0.6778, 0.5706], ["Si", 0.3241, 0.2844, 0.9212], ["O", 0.5251, 0.5216, 0.6806], ["O", 0.6706, 0.7773, 0.6942], ["Si", 0.4596, 0.9082, 0.7788], ["Si", 0.2897, 0.6414, 0.5891], ["O", 0.6063, 0.9421, 0.7559], ["O", 0.0421, 0.9818, 0.7936], ["O", 0.5546, 0.8509, 0.4354], ["O", 0.1804, 0.7136, 0.8766], ["O", 0.7645, 0.3491, 0.8576], ["O", 0.1106, 0.0646, 0.5446], ["O", 0.3846, 0.9099, 0.89], ["O", 0.9492, 0.1536, 0.9768], ["O", 0.7855, 0.5414, 0.6741], ["Si", 0.9856, 0.9565, 0.5402], ["O", 0.815, 0.0225, 0.7141], ["O", 0.5327, 0.2416, 0.4611], ["O", 0.6758, 0.6363, 0.6055], ["O", 0.9383, 0.5664, 0.8674], ["O", 0.1742, 0.4763, 0.8355], ["O", 0.8523, 0.7902, 0.7535], ["O", 0.4981, 0.8454, 0.6296], ["Si", 0.7426, 0.2327, 0.6301], ["O", 0.0552, 0.351, 0.4359], ["O", 0.3182, 0.1671, 0.8841], ["O", 0.5862, 0.1225, 0.8759], ["O", 0.1587, 0.3844, 0.7546], ["O", 0.5059, 0.5718, 0.9617], ["O", 0.8409, 0.9539, 0.4339], ["Si", 0.6569, 0.6102, 0.6989], ["O", 0.2482, 0.7643, 0.6211], ["O", 0.6329, 0.2674, 0.6674], ["Si", 0.5687, 0.755, 0.5919], ["Si", 0.0856, 0.6147, 0.8459], ["O", 0.9896, 0.8429, 0.5783], ["O", 0.0453, 0.8627, 0.9773], ["O", 0.0626, 0.6413, 0.4566], ["O", 0.3466, 0.1976, 0.5314], ["O", 0.1216, 0.0448, 0.4364], ["O", 0.9343, 0.2819, 0.7221], ["O", 0.7067, 0.6067, 0.8265], ["Si", 0.9744, 0.1061, 0.8137], ["O", 0.4805, 0.3168, 0.7345], ["O", 0.1099, 0.7992, 0.7241], ["Si", 0.5199, 0.5336, 0.9122], ["O", 0.9158, 0.6309, 0.53], ["O", 0.2886, 0.9539, 0.6748], ["O", 0.3678, 0.3023, 0.6613], ["Si", 0.5034, 0.3541, 0.6856], ["O", 0.4832, 0.748, 0.7933], ["Si", 0.2356, 0.3619, 0.6368], ["Si", 0.4721, 0.3274, 0.7849], ["O", 0.8205, 0.1078, 0.8314], ["O", 0.1148, 0.3968, 0.6711], ["O", 0.7518, 0.7463, 0.9774], ["O", 0.8825, 0.1646, 0.6499], ["O", 0.3428, 0.4508, 0.4359], ["O", 0.5691, 0.3256, 0.9795], ["Si", 0.1794, 0.3466, 0.8037], ["O", 0.842, 0.0396, 0.5397], ["O", 0.2904, 0.4983, 0.6138], ["O", 0.3251, 0.7389, 0.9505], ["O", 0.3241, 0.0157, 0.5936], ["O", 0.1616, 0.638, 0.5567], ["O", 0.6016, 0.2408, 0.802], ["Si", 0.7375, 0.8836, 0.7294], ["O", 0.7792, 0.3787, 0.6073], ["O", 0.5743, 0.0647, 0.5194], ["O", 0.3387, 0.1993, 0.9644], ["O", 0.8489, 0.4493, 0.9779], ["Si", 0.9455, 0.7076, 0.4859], ["O", 0.3601, 0.0607, 0.4605], ["Si", 0.0448, 0.4102, 0.7181], ["O", 0.6552, 0.5817, 0.7488], ["Si", 0.9318, 0.1303, 0.6985], ["O", 0.3548, 0.959, 0.9795], ["O", 0.6725, 0.1273, 0.5965], ["O", 0.9471, 0.5936, 0.6105], ["Si", 0.001, 0.7129, 0.7528], ["O", 0.2762, 0.7589, 0.4363], ["Si", 0.6846, 0.026, 0.5557], ["Si", 0.6895, 0.2068, 0.8438], ["O", 0.6532, 0.0406, 0.9781], ["O", 0.8126, 0.6831, 0.4575], ["Si", 0.7793, 0.5156, 0.8633], ["O", 0.6836, 0.5406, 0.9044], ["O", 0.052, 0.6875, 0.8011], ["O", 0.6552, 0.8646, 0.5646], ["O", 0.3275, 0.2718, 0.8039], ["Si", 0.7963, 0.5364, 0.623], ["Si", 0.3269, 0.7563, 0.8995], ["Si", 0.243, 0.1341, 0.5675], ["O", 0.6219, 0.5406, 0.4364], ["Si", 0.1956, 0.9404, 0.7173], ["O", 0.3207, 0.9368, 0.7519], ["Si", 0.4526, 0.1431, 0.4946], ["Si", 0.3397, 0.8998, 0.6302], ["O", 0.4789, 0.4836, 0.802], ["O", 0.0833, 0.0645, 0.7075], ["O", 0.4383, 0.0094, 0.8185], ["O", 0.1264, 0.5811, 0.9765], ["O", 0.4389, 0.678, 0.5685], ["O", 0.4459, 0.3856, 0.9045]]}, "definitions": "The barrier for holes is the channel's valence edge less the insulator's, and that for electrons is the insulator's conduction edge less the channel's. By our own rule, the glass's valence edge passes over one filled level for every 20 anions, which in oxides usually puts it 0.2 to 0.7 eV under the highest, and with nitrogen can put it further. Its conduction edge passes over up to as many empty levels that are spread over fewer than ten atoms.", "run_times": ["r²SCAN and HSE06 on the channel's crystal in our DFT code (8 atoms): 9 s on 16 vCPUs (AMD EPYC).", "melt, quench and vibrations of the glass with PET-MAD, 6 runs (117 atoms): 2,438 to 2,602 s each on 4 vCPUs (AMD EPYC).", "r²SCAN relaxation of the glass in our DFT code, 6 runs (117 atoms): 114 to 294 s each on 16 vCPUs (AMD EPYC, Intel Xeon).", "levels of the glass in our DFT code, once with HSE06 and twice with dielectric-dependent PBE0, 6 runs (117 atoms): 205 to 374 s each on 16 vCPUs (AMD EPYC, Intel Xeon).", "melt and quench of the insulator on the channel with PET-MAD, 10 runs (243 atoms): 647 to 1,453 s each on 16 vCPUs (AMD EPYC, Intel Xeon).", "r²SCAN relaxation of the stack in our DFT code, 10 runs (243 atoms): 64 to 118 s each on 16 vCPUs (AMD EPYC, Intel Xeon)."]}